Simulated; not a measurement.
{"formula": "C12H14CdCl2N2", "space_group": "P2_1/c", "property": "band gap", "method": {"name": "HSE06, without phonons or spin–orbit coupling, but for the values that name the coupling", "program": "dft"}, "notes": ["Coordinates of k are in the reciprocal axes of the conventional cell."], "values": {"band_gap_eV": 4.73, "gap_type": "indirect", "valence_top_at": "Γ", "conduction_bottom_at": "zone-boundary point k = (0.5, 0, 0)", "least_direct_gap_eV": 5.0, "least_direct_gap_at": "zone-boundary point k = (0.5, 0, 0)", "band_gap_with_spin_orbit_eV": 4.73}, "structure": {"cell": {"a": 3.79, "b": 14.585, "c": 11.398, "beta": 88.74}, "sites": [["N", "4e", 0.0087, 0.1563, 0.0525], ["H", "4e", 0.0717, 0.0891, 0.6403], ["H", "4e", 0.0143, 0.5721, 0.1119], ["H", "4e", 0.2279, 0.6979, 0.5989], ["H", "4e", 0.2499, 0.1254, 0.2069], ["H", "4e", 0.2982, 0.2095, 0.7697], ["H", "4e", 0.3609, 0.646, 0.1493], ["H", "4e", 0.4149, 0.5685, 0.031], ["Cd", "2a", 0, 0, 0], ["C", "4e", 0.0544, 0.1604, 0.614], ["C", "4e", 0.1107, 0.7219, 0.5185], ["C", "4e", 0.093, 0.685, 0.9925], ["C", "4e", 0.152, 0.1811, 0.1538], ["C", "4e", 0.1792, 0.228, 0.6876], ["C", "4e", 0.2284, 0.6145, 0.0757], ["Cl", "4e", 0.5104, 0.0339, 0.8419]], "relaxed_in": "r²SCAN+rVV10", "starting_structure": "a measured one from the Crystallography Open Database"}, "ground_state": {"method": "r²SCAN+rVV10", "program": "dft", "energy_above_hull_meV_per_atom": 148, "band_gap_eV": 3.74, "magnetic_order": "none"}, "notes_on_the_results": {"notes": ["Spin–orbit coupling doesn't change the gap in r²SCAN on this structure, and so is taken not to change HSE06's.", "The remaining notes are on the crystal's structure and ground state.", "Its volume ends 6% smaller than in the measured structure from which it began. The calculation leaves out thermal and zero-point expansion."], "on_the_method": {"known_error": "In our tests on ten ionic halides to which it gave 4 to 6 eV, HSE06 was 1.1 to 2.6 eV narrower than the measured band gap."}}, "run_times": {"this_property": ["HSE06 single point with band energies (62 atoms, 10 k-points, bands at 6 k-points): 32 s on 16 vCPUs (AMD EPYC).", "r²SCAN single point, 2 runs (62 atoms): 8 s (16 k-points) and 17 s (64 k-points) on 16 vCPUs (AMD EPYC).", "r²SCAN single point with band energies, 2 runs (62 atoms, 16 k-points): 16 s (bands at 28 k-points) and 30 s (bands at 86 k-points) on 16 vCPUs (AMD EPYC).", "r²SCAN+SOC single point with band energies (62 atoms, 16 k-points, with a search for the band edges over many further k-points): 31 s on 16 vCPUs (AMD EPYC).", "Together these used 36 vCPU-minutes.", "Of these, the runs added for a study of the band edges with spin–orbit coupling (methods run: r²SCAN, r²SCAN+SOC) used 27 vCPU-minutes.", "A calculation may also rest on runs that weren't added for it."]}}